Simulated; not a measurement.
{"property": "formation energy and charge levels of a defect in a 2D semiconductor or insulator", "host": "monolayer ZrSe₂ (1T)", "formula": "ZrSe2", "defect": "Co on a site of Zr", "symbol": "Co_Zr", "series": ["Atoms on a site of Zr, in monolayer ZrSe₂, with what is put in changing", "Monolayers with Co on the site of a cation, with the host changing"], "method": "Plane-wave PAW DFT in our DFT code, on a free-standing monolayer that repeats only in its plane, with no symmetry and no vibrations. r²SCAN+rVV10 made 93 rough relaxations in a cell of 36 sites at one k-point, from different sites, remade bonds, random moves and net spins, and from the lowest neutral shapes among 120 relaxations in the learned potential PET-MAD and in another. r²SCAN+rVV10 relaxed the lowest few at each charge in the main cell of 108 sites at Γ, and HSE06, which has no dispersion here, relaxed the lowest few of those, and each charge's shape at the next. r²SCAN+rVV10 also tried HSE06's lowest. rev-vdW-DF2 relaxed only r²SCAN+rVV10's lowest, or failing that HSE06's. Each of these three functionals has its own lattice, which is held. Forces were brought under 0.025 eV/Å. The charges from −2 to +2 were tried. The screened hybrid is a single point on HSE06's structure. It is r²SCAN with a share of exact exchange that follows the sheet's calculated screening, from 7% at short range to 100% at long range. Spin–orbit coupling is only in the values that name it, which are single points with any moment along the normal. Each listed charge's lowest state in the main cell was tested by our DFT code's search for lower electronic states. A charged cell is corrected to a lone defect by our own form of the dielectric-slab correction (after Komsa and others, Phys. Rev. X 4, 031044), with r²SCAN+rVV10's static polarisabilities and the far atoms' potentials.", "lab_check_and_known_error": "This kind missed its lab check for levels, sites and ionisation energies, and passed it for the type of doping. The levels were measured by tunnelling in Mo and W dichalcogenides on substrates, while these sheets are free, and are themselves uncertain by 0.1 to 0.35 eV. With spin–orbit shifts added, HSE06's one-electron levels missed 21 measured depths by 0.30 eV on average (14% of the gap, against a mark of 10%), mostly by being shallower, and ordered 87% of clearly different pairs rightly. Its charge transition levels missed 12 by 0.29 eV (15%), the screened hybrid's by 0.27 (14%), and both ordered only 55% rightly. HSE06 had the measured type of doping in 24 of 26 cases, and the site, shape or spin in 10 of 14, some of them measured on thicker crystals, and two hosts' ionisation energies missed by 3% on average. Before doubtful measurements were set aside those were 25 of 29, 10 of 15 and, for three hosts, 6%. No formation energy was checked against a measurement. In r²SCAN+rVV10, and mostly in Mo and W dichalcogenides, a cell about twice as large moved formation energies and levels by 0.02 eV on average (under 1% of the mean energy or gap), though a shallow carrier's can move by 0.2. In that functional VASP repeated 49 formation energies to 0.02 eV on average (0.7% of their mean size), and 99 levels to under 0.01 eV (0.3% of the gap). In 59 cases from across this kind, a search with three times the starts found an HSE06 state that was over 0.1 eV lower (4% of a typical gap) at 10 of 195 charges, by up to 0.85 eV, though at none in a Mo or W dichalcogenide.", "definitions": "A defect counts as named while its guests stay near their sites and no other atom leaves its own by most of a bond. Other defects of the same atoms, such as swaps, weren't searched in full. Charge transition levels are thermodynamic, between the lowest shapes and spins found at each charge, and include the weakly screened energy of charging a sheet in vacuum. Of the band gaps, only the screened hybrid's and G₀W₀'s have that energy too, so a level just beyond another method's edge (a negative depth) can be inside a free sheet's gap. The screened hybrid's depths can be a few tenths of an eV too large, as its gap is mostly wider than G₀W₀'s and lacks spin–orbit coupling. A substrate or a dielectric would narrow the gap, and make donors and acceptors shallower. A carrier spreads over the cell if its mean weight on the outer half of the atoms is over 60% of that on all. A charge that is only such a carrier isn't counted, and a method that doesn't hold a charge has no value for its levels. A defect that is positive at mid-gap acts as a donor, and one that is negative as an acceptor, while a neutral one may still be a deep trap. There two charges are given where a level lies within 0.1 eV, and a neutral defect's spread carrier counts as given up. The screening length is 2π times the in-plane polarisability. One-electron levels are Kohn–Sham eigenvalues above that method's valence band, aligned by the far atoms with no charge correction. They're among the ten bands on either side of the last filled one, less those that spread over the cell. Without spin or spin–orbit coupling each holds two electrons. HSE06's solid reservoirs have r²SCAN+rVV10's cells, which are scaled to its own minimum unless they hold layers, chains or molecules. In a limit that is rich in one of the host's elements, the monolayer sets the other's, and no further compound is considered. A method in which the monolayer is unstable against its elements has no such limits. Heights count from the bent sheet, and nearest atoms are in Å from the defect's middle, with z along the normal. Moments are Hirshfeld's. A small v is a vacancy.", "notes": ["The functionals differ over magnetic metals, and HSE06 suits them least, so formation energies from metallic Co are less sure, though the levels don't rest on that. In HSE06, r²SCAN+rVV10 and rev-vdW-DF2 that metal has 2.0, 1.7 and 1.6 μB, and a cohesion of 3.2, 4.9 and 5.2 eV an atom.", "Co_Zr(0) is counted, in r²SCAN+rVV10 and the runs that start from it, with a net spin of 1 μB and another shape. There: One Co lies on a site of Zr, with 6 Se at 2.49 Å.", "Co_Zr(-1) is counted, in r²SCAN+rVV10 and the runs that start from it, with a net spin of 0 μB.", "At the charge +2, HSE06 didn't hold a further hole at the defect.", "At the charge +1, HSE06 didn't hold a further hole at the defect.", "In HSE06 the charge -1 is stable over less than 0.15 eV, which is within the method's error."], "host_values": {"lattice_constants_Å": {"HSE06": [3.792], "r²SCAN+rVV10": [3.793], "rev-vdW-DF2": [3.777]}, "bonds_in_HSE06_Å": {"Zr–Se": [2.69]}, "band_gap_eV": {"HSE06": 1.21, "screened hybrid": 1.82, "r²SCAN+rVV10": 0.84, "rev-vdW-DF2": 0.46, "r²SCAN+rVV10 with spin–orbit coupling": 0.69, "G₀W₀ from r²SCAN, on HSE06's structure": 1.74}, "valence_band_from_the_vacuum_eV": {"HSE06": -6.18, "screened hybrid": -6.5, "r²SCAN+rVV10": -5.99, "rev-vdW-DF2": -5.76, "r²SCAN+rVV10 with spin–orbit coupling": -5.83}, "static_screening_length_in_r²SCAN+rVV10_Å": 169.1, "carriers_trapped_by_the_perfect_sheet": {"about": "In the same cells and methods, the sheet with no defect was searched for a pair of holes or of electrons that traps itself, from joined atoms and broken bonds, and in HSE06 for a single carrier, from a few distortions. A positive depth means that they are lower trapped than in the band, and a negative one that the state is metastable. No barrier to trapping was calculated, and none of this was checked against a measurement.", "states": [{"carriers": "two holes", "structure_in_HSE06": "Of the host's atoms, these have drawn together: Se–Se from 3.79 to 2.39 Å. Of the host's atoms, these have drawn apart: Se–Zr from 2.69 to 3.69 Å (×2). The sheet bends by 0.3 Å across the cell.", "transition": "(+2/0)", "above_the_valence_band_eV": {"HSE06": -0.48, "screened hybrid": -0.25, "r²SCAN+rVV10": -0.73}}]}, "formation_energy_eV_per_formula_unit": {"HSE06": -4.71, "r²SCAN+rVV10": -4.49, "rev-vdW-DF2": -3.9}}, "formation_energy_when_neutral_eV": {"caution": "Some of these results are doubtful; see the notes after them.", "from hcp Co and hcp Zr": {"HSE06": 4.72, "r²SCAN+rVV10": 5.15, "rev-vdW-DF2": 4.37}, "on the two limits": "They are lower bounds, since a guest's own compounds with the host's elements may form first, which can raise them by several eV.", "Zr-rich, with Co from hcp Co": {"HSE06": 4.72, "r²SCAN+rVV10": 5.15, "rev-vdW-DF2": 4.37}, "Se-rich, with Co from hcp Co": {"HSE06": 0.01, "r²SCAN+rVV10": 0.66, "rev-vdW-DF2": 0.47}, "notes_on_the_results": {"caution": ["The defect overlaps its images, so this value depends on the cell's size. In r²SCAN+rVV10 it moves by +0.20 eV from Γ to the zone's boundary. In r²SCAN+rVV10 and rev-vdW-DF2 a carrier spreads over the cell, unlike in HSE06. At the charge 0, r²SCAN+rVV10 has another shape or spin than HSE06, and rev-vdW-DF2 starts from that."]}}, "charge_with_the_Fermi_level_at_mid_gap": {"HSE06": "-1 or -2", "screened hybrid": "-1", "r²SCAN+rVV10": "-1", "rev-vdW-DF2": "-1"}, "charges_stable_within_the_gap": {"HSE06": [0, -1, -2], "screened hybrid": [0, -1, -2]}, "charge_transition_levels": [{"transition": "(0/-1)", "caution": "Some of these results are doubtful; see the notes after them.", "from_the_vacuum_eV": {"HSE06": -5.73, "screened hybrid": -5.99, "r²SCAN+rVV10": -5.83, "rev-vdW-DF2": -5.61, "r²SCAN+rVV10 with spin–orbit coupling": -5.67}, "above_the_valence_band_eV": {"HSE06": 0.45, "screened hybrid": 0.5, "r²SCAN+rVV10": 0.16, "rev-vdW-DF2": 0.16, "r²SCAN+rVV10 with spin–orbit coupling": 0.16}, "below_the_conduction_band_eV": {"HSE06": 0.75, "screened hybrid": 1.32, "r²SCAN+rVV10": 0.68, "rev-vdW-DF2": 0.3, "r²SCAN+rVV10 with spin–orbit coupling": 0.53}, "notes_on_the_results": {"caution": ["The defect overlaps its images, so this value depends on the cell's size. In r²SCAN+rVV10 it moves by -0.17 eV from Γ to the zone's boundary. In r²SCAN+rVV10, rev-vdW-DF2 and r²SCAN+rVV10 with spin–orbit coupling a carrier spreads over the cell, unlike in HSE06. At the charge 0, r²SCAN+rVV10 has another shape or spin than HSE06, and rev-vdW-DF2 starts from that. At the charge -1, r²SCAN+rVV10 has another shape or spin than HSE06, and rev-vdW-DF2 starts from that."]}}, {"transition": "(-1/-2)", "caution": "Some of these results are doubtful; see the notes after them.", "from_the_vacuum_eV": {"HSE06": -5.58, "screened hybrid": -5.48, "r²SCAN+rVV10": -5.08, "rev-vdW-DF2": -4.41, "r²SCAN+rVV10 with spin–orbit coupling": -5.08}, "above_the_valence_band_eV": {"HSE06": 0.59, "screened hybrid": 1.01, "r²SCAN+rVV10": 0.91, "rev-vdW-DF2": 1.35, "r²SCAN+rVV10 with spin–orbit coupling": 0.75}, "below_the_conduction_band_eV": {"HSE06": 0.61, "screened hybrid": 0.81, "r²SCAN+rVV10": -0.06, "rev-vdW-DF2": -0.89, "r²SCAN+rVV10 with spin–orbit coupling": -0.06}, "notes_on_the_results": {"caution": ["At the charge -1, r²SCAN+rVV10 has another shape or spin than HSE06, and rev-vdW-DF2 starts from that."]}}], "agreement_of_the_methods": "HSE06, r²SCAN+rVV10 and rev-vdW-DF2 agree on the sign of the formation energy from the elements, and span 0.78 eV, or 15% of the largest. HSE06, screened hybrid, r²SCAN+rVV10 and rev-vdW-DF2 agree on its charge at mid-gap, though a level lies close to there. From the vacuum, the 4 functionals' (0/-1) levels span 0.38 eV, or 31% of HSE06's gap. From the vacuum, the 4 functionals' (-1/-2) levels span 1.17 eV, or 97% of HSE06's gap.", "states": [{"charge": 0, "method": "HSE06", "net_spin_μB": 3, "structure": "One Co lies 0.54 Å sideways from a site of Zr, with 6 Se at 2.49 (×2), 2.58 (×2) and 2.79 (×2) Å and 3 Zr at 3.23 and 3.48 (×2) Å. Of the host's atoms, these have drawn together: Se–Se from 3.82 to 2.44 Å. The sheet bends by 0.3 Å across the cell.", "largest_moments_μB": ["Co 2.52", "Se 0.06", "Se 0.06", "Se 0.06", "Se 0.06"], "Bader_charges_e": ["Co +0.87"], "one_electron_levels_in_the_gap_eV": {"HSE06": [], "r²SCAN+rVV10 with spin–orbit coupling": []}, "nearest_atoms": ["Co 0.00 0.00 0.00", "Se 0.48 2.34 0.96", "Se 1.79 1.58 -0.96", "Se -1.79 -0.71 1.57", "Se 0.28 -1.90 -1.58", "Se 2.07 -0.71 1.73", "Se -1.64 1.44 -1.73", "Zr -1.61 -2.80 0.00", "Zr -3.45 0.44 -0.16", "Zr 2.11 -2.77 0.16", "Zr 4.07 0.41 0.43", "Zr -1.67 3.73 -0.44", "Zr 2.34 4.05 0.00"], "next_states_found": [{"higher_by_eV": {"HSE06": 0.27}, "net_spin_μB": 3, "structure": "One Co lies on a site of Zr, with 6 Se at 2.51 (×4) and 2.80 (×2) Å. The sheet bends by 0.2 Å across the cell."}, {"higher_by_eV": {"HSE06": 0.46}, "net_spin_μB": 1, "structure": "One Co lies on a site of Zr, with 6 Se at 2.49 Å."}]}, {"charge": -1, "method": "HSE06", "net_spin_μB": 2, "structure": "One Co lies on a site of Zr, with 6 Se at 2.51 (×4) and 2.80 (×2) Å. The sheet bends by 0.2 Å across the cell.", "largest_moments_μB": ["Co 2.26", "Se -0.10", "Se -0.10", "Se -0.10", "Se -0.10", "Se 0.06", "Se 0.06"], "Bader_charges_e": ["Co +0.88"], "one_electron_levels_in_the_gap_eV": {"HSE06": ["0.66: up, empty, 68% on Se, 17% on Zr, 15% on Co"], "r²SCAN+rVV10 with spin–orbit coupling": []}, "charge_correction_eV": 0.42, "nearest_atoms": ["Co 0.00 0.00 0.00", "Se -0.07 2.07 1.44", "Se 0.07 -2.06 -1.43", "Se 1.82 0.97 -1.43", "Se -1.83 -0.97 1.44", "Se 1.91 -1.10 1.73", "Se -1.92 1.11 -1.73", "Zr 1.83 3.18 0.00", "Zr -1.84 -3.18 0.00", "Zr 1.91 -3.21 0.21", "Zr 3.73 -0.05 0.21", "Zr -1.91 3.21 -0.21", "Zr -3.74 0.05 -0.21"], "next_states_found": [{"higher_by_eV": {"HSE06": 0.16}, "net_spin_μB": 4, "structure": "One Co lies on a site of Zr, with 6 Se at 2.69 Å."}, {"higher_by_eV": {"HSE06": 0.21}, "net_spin_μB": 0, "structure": "One Co lies on a site of Zr, with 6 Se at 2.49 Å."}]}, {"charge": -2, "method": "HSE06", "net_spin_μB": 3, "structure": "One Co lies on a site of Zr, with 6 Se at 2.69 Å.", "largest_moments_μB": ["Co 2.59"], "Bader_charges_e": ["Co +0.95"], "one_electron_levels_in_the_gap_eV": {"HSE06": [], "r²SCAN+rVV10 with spin–orbit coupling": []}, "charge_correction_eV": 1.68, "nearest_atoms": ["Co 0.00 0.00 0.00", "Se 1.89 1.09 -1.56", "Se 0.00 -2.18 -1.57", "Se -1.89 1.09 -1.56", "Se -1.89 -1.09 1.56", "Se 0.00 2.18 1.56", "Se 1.89 -1.09 1.56", "Zr -1.84 3.18 0.00", "Zr 1.84 -3.19 0.00", "Zr 1.84 3.18 0.00", "Zr -1.84 -3.18 0.00", "Zr 3.68 0.00 0.00", "Zr -3.68 0.00 0.00"]}], "lowest_neutral_shapes_of_the_search": [{"method": "r²SCAN+rVV10, roughly, in the small cell", "above_the_lowest_eV": 0.0, "net_spin_μB": 1, "structure": "One Co lies on a site of Zr, with 6 Se at 2.48 Å."}, {"method": "r²SCAN+rVV10, roughly, in the small cell", "above_the_lowest_eV": 0.52, "net_spin_μB": 3, "structure": "One Co lies 0.51 Å sideways from a site of Zr, with 6 Se at 2.45 (×2), 2.50 (×2), 2.77 and 2.82 Å and 3 Zr at 3.21, 3.49 and 3.52 Å. Of the host's atoms, these have drawn together: Se–Se from 3.82 to 2.52 Å. The sheet bends by 0.2 Å across the cell."}, {"method": "r²SCAN+rVV10, roughly, in the small cell", "above_the_lowest_eV": 0.63, "net_spin_μB": 3, "structure": "One Co lies 0.19 Å along the normal and 0.59 Å sideways from a site of Zr, with 5 Se at 2.43, 2.46, 2.53 and 2.55 (×2) Å and 2 Zr at 3.20 and 3.29 Å. From it, that site's other neighbours are 1 Se at 3.19 Å. Of the host's atoms, these have drawn together: Se–Se from 3.82 to 2.47 Å. The sheet bends by 0.2 Å across the cell."}, {"method": "r²SCAN+rVV10, roughly, in the small cell", "above_the_lowest_eV": 0.69, "net_spin_μB": 1, "structure": "One Co lies 0.29 Å along the normal and 0.66 Å sideways from a site of Zr, with 5 Se at 2.38 (×2), 2.42, 2.48 and 2.51 Å and 2 Zr at 3.10 and 3.22 Å. From it, that site's other neighbours are 1 Se at 3.61 Å. Of the host's atoms, these have drawn together: Se–Se from 3.82 to 2.45 Å. The sheet bends by 0.2 Å across the cell."}], "run_times": ["r²SCAN+rVV10 single point in our DFT code (36 atoms): 15 s on 4 vCPUs (AMD EPYC).", "r²SCAN+rVV10 rough relaxations of the search, up to eight in turn, in our DFT code, 21 runs (36 atoms): 55 to 1,589 s each on 4 vCPUs (AMD EPYC 9755).", "relaxations with a learned potential, and not DFT (36 atoms): 10 s on one shared H100.", "relaxations with the learned potential PET-MAD, and not DFT (36 atoms): 72 s on 16 vCPUs (AMD EPYC).", "r²SCAN+rVV10 single point in our DFT code, 5 runs (108 atoms): 99 to 509 s each on 16 vCPUs (AMD EPYC, AMD EPYC 9755, Intel Xeon Platinum 8488C).", "r²SCAN+rVV10 relaxation in our DFT code, 20 runs (108 atoms): 191 to 1,728 s each on 16 vCPUs (AMD EPYC 9755, Intel Xeon 6975P-C, Intel Xeon Platinum 8259CL).", "HSE06 single point in our DFT code (108 atoms): 16 s on one H200.", "HSE06 relaxation in our DFT code, 18 runs (108 atoms): 14 to 64 s each on one H100.", "HSE06 search for a lower electronic state in our DFT code, 4 runs (108 atoms): 80 to 136 s each on one H100.", "r²SCAN+rVV10 search for a lower electronic state in our DFT code, 2 runs (108 atoms): 1,222 to 1,737 s each on 16 vCPUs (AMD EPYC 9755).", "screened hybrid single point in our DFT code (108 atoms): 40 s on one H200.", "screened hybrid single point with a search for a lower electronic state in our DFT code, 3 runs (108 atoms): 221 to 306 s each on one H100.", "rev-vdW-DF2 single point in our DFT code (108 atoms): 57 s on 16 vCPUs (AMD EPYC).", "rev-vdW-DF2 relaxation with a search for a lower electronic state in our DFT code, 3 runs (108 atoms): 154 to 745 s each on 16 vCPUs (AMD EPYC 9755, Intel Xeon 6975P-C).", "r²SCAN+rVV10 spin–orbit single point in our DFT code (108 atoms): 14 s on one H200.", "r²SCAN+rVV10 spin–orbit single point with a search for a lower electronic state in our DFT code, 3 runs (108 atoms): 31 to 216 s each on one H100.", "r²SCAN+rVV10 search for a lower electronic state in our DFT code, in which at least one calculation stopped for want of memory (108 atoms): 495 s on 16 vCPUs (AMD EPYC 9755).", "r²SCAN+rVV10 search for a lower electronic state in our DFT code (108 atoms): 112 s on one H100."]}